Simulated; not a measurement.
{"material": "amorphous Si₀.₉Hf₀.₁O₂ on SiGe", "family": "amorphous insulators on silicon, germanium and other cubic channels", "design": {"channel": "SiGe", "host": "Si", "guest": "Hf", "share": 0.1, "nitrogen": 0}, "what": "one periodic stack of amorphous Si₀.₉Hf₀.₁O₂ and SiGe(001), with two interfaces", "formula": "Hf4Ge44O104Si84", "method": "A stack is periodic, with two abrupt interfaces on SiGe(001), and has no native oxide, interlayer, hydrogen or fixed charge. The insulator has just enough extra anions to take the electrons of the faces' cut bonds. The channel is an unstrained, ordered cell of eight atoms, and not a random alloy. The insulator was melted and quenched between the faces by the learned potential PET-MAD, with every mass set to 25 u, under restraints that keep the channel whole, its back bonds free of anions, the anions apart and the film unpolarised. Then r²SCAN relaxed it for up to about eight steps at one k-point, with the channel's inner planes held, and lined up the two sides by the potentials at their atoms. The insulator's edges are medians over 6 cells of the glass alone, which PET-MAD quenched and r²SCAN relaxed. They are from PBE0 with 1/ε∞ of exact exchange, in one snapshot of PET-MAD's zero-point and 300 K vibrations. The channel's edges are HSE06's at r²SCAN's lattice, with the valence edge raised as spin–orbit coupling raises r²SCAN's. The code is our DFT code, but for the channel's lattice and spin–orbit shift and the glass's ε∞, which are VASP's.", "check_against_measurements": {"summary": "This method failed its check, against internal photoemission from one group on 12 channels and photoemission from seven groups on silicon. Between channels, a change in the insulator's conduction edge over the channel's valence edge was 0.68 eV off (root mean square), where 0.5 was allowed and predicting no change gives 0.70. A change of insulator was 0.69 eV off for electrons, against 0.64, and 0.87 for holes, against 0.92. Without silica, both were about twice as far off as predicting no change. Against internal photoemission, the conduction edges of insulators other than silica lay 0.5 eV too low on silicon, on average, and 0.5 eV too high on germanium. Barriers for holes were 0.7 eV too high on average, and Al₂O₃'s and HfO₂'s on silicon 0.9 to 2.3 eV too high. Nine of the alloy channels weren't compared, SiGe among them. The channel's gap, which the barrier for electrons subtracts, is unchecked, as are the density, the permittivity and the bonds.", "properties": {}}, "caveats": ["The potential feels no long-range field, and it sets where the ions near the interface end up, and so the interface's dipole. Melting eight pairs again in r²SCAN moved their mean barriers by up to 0.7 eV, and the standard errors leave that out.", "A stack has a gap if r²SCAN gives it over 0.3 eV at its one k-point. The others are averaged in, and the mean is unsound if they are the majority.", "By our own rule, a cell is partly crystallised if its cations' strongest Bragg peak is over half a perfect crystal's. Glassy ones have 0.15 to 0.4 of it, and some lie between.", "The hybrid's gaps of these glasses can miss those of real films by about 2 eV either way. Silica's is 9.9 eV against a measured 8.9 (Afanas'ev and Stesmans, 2000)."], "this_stack": {"electron_barrier_ev": 2.805, "hole_barrier_ev": 5.446, "r2scan_gap_at_one_k_point_ev": 0.582}, "mean_of_all_stacks": {"electron_barrier_ev": 3.207, "hole_barrier_ev": 5.045, "percent_with_a_gap": 70.0}, "partly_crystallised": false, "strongest_bragg_peak_of_the_cations": 0.225, "mean_atom_of_the_channel_faces": {"bonds_to_insulator_anions": 2.062, "bonds_to_insulator_cations": 0.062, "bonds_along_the_face": 0.0, "share_with_under_four_bonds": 0.062}, "largest_force_left_ev_angstrom": 0.129, "quench_ps": 13.8, "structure_from_learned_potential": {"lattice_angstrom": [[11.106, 0.0, 0.0], [0.0, 11.106, 0.0], [0.0, 0.0, 32.73]], "sites_fractional": [["Si", 0.0291, 0.0063, 0.4275], ["Ge", 0.2618, 0.2553, 0.4186], ["Si", 0.012, 0.4424, 0.4449], ["Ge", 0.2779, 0.7727, 0.4159], ["Si", 0.4806, 0.9801, 0.4268], ["Ge", 0.7967, 0.2818, 0.4298], ["Si", 0.5283, 0.5387, 0.419], ["Ge", 0.7434, 0.7357, 0.4217], ["Si", 0.1191, 0.3863, 0.3846], ["Ge", 0.3914, 0.1205, 0.3808], ["Si", 0.123, 0.8783, 0.38], ["Ge", 0.3946, 0.635, 0.3745], ["Si", 0.6295, 0.3764, 0.3866], ["Ge", 0.899, 0.1328, 0.3854], ["Si", 0.6269, 0.8838, 0.3837], ["Ge", 0.8981, 0.6188, 0.3833], ["Si", 0.0097, 0.2565, 0.3396], ["Ge", 0.2491, 0.0049, 0.3391], ["Si", 0.0036, 0.7524, 0.3387], ["Ge", 0.2506, 0.5058, 0.3404], ["Si", 0.5108, 0.2557, 0.3408], ["Ge", 0.7552, 0.0098, 0.3425], ["Si", 0.5154, 0.7641, 0.3364], ["Ge", 0.7522, 0.5043, 0.3413], ["Si", 0.1223, 0.125, 0.2969], ["Ge", 0.3778, 0.375, 0.2969], ["Si", 0.1223, 0.625, 0.2969], ["Ge", 0.3778, 0.875, 0.2969], ["Si", 0.6223, 0.125, 0.2969], ["Ge", 0.8778, 0.375, 0.2969], ["Si", 0.6223, 0.625, 0.2969], ["Ge", 0.8778, 0.875, 0.2969], ["Si", 0.0027, 0.0, 0.2545], ["Ge", 0.2472, 0.25, 0.2545], ["Si", 0.0027, 0.5, 0.2545], ["Ge", 0.2472, 0.75, 0.2545], ["Si", 0.5027, 0.0, 0.2545], ["Ge", 0.7472, 0.25, 0.2545], ["Si", 0.5027, 0.5, 0.2545], ["Ge", 0.7472, 0.75, 0.2545], ["Si", 0.1223, 0.375, 0.2121], ["Ge", 0.3778, 0.125, 0.2121], ["Si", 0.1223, 0.875, 0.2121], ["Ge", 0.3778, 0.625, 0.2121], ["Si", 0.6223, 0.375, 0.2121], ["Ge", 0.8778, 0.125, 0.2121], ["Si", 0.6223, 0.875, 0.2121], ["Ge", 0.8778, 0.625, 0.2121], ["Si", 0.0027, 0.25, 0.1697], ["Ge", 0.2472, 0.0, 0.1697], ["Si", 0.0027, 0.75, 0.1697], ["Ge", 0.2472, 0.5, 0.1697], ["Si", 0.5027, 0.25, 0.1697], ["Ge", 0.7472, 0.0, 0.1697], ["Si", 0.5027, 0.75, 0.1697], ["Ge", 0.7472, 0.5, 0.1697], ["Si", 0.1223, 0.125, 0.1272], ["Ge", 0.3778, 0.375, 0.1272], ["Si", 0.1223, 0.625, 0.1272], ["Ge", 0.3778, 0.875, 0.1272], ["Si", 0.6223, 0.125, 0.1272], ["Ge", 0.8778, 0.375, 0.1272], ["Si", 0.6223, 0.625, 0.1272], ["Ge", 0.8778, 0.875, 0.1272], ["Si", 0.0063, 0.0, 0.0845], ["Ge", 0.2432, 0.2547, 0.0848], ["Si", 0.0035, 0.5022, 0.0835], ["Ge", 0.2471, 0.7494, 0.0829], ["Si", 0.4995, 0.0034, 0.0855], ["Ge", 0.7486, 0.2529, 0.084], ["Si", 0.5059, 0.4976, 0.0853], ["Ge", 0.7458, 0.7499, 0.0839], ["Si", 0.1181, 0.3742, 0.0394], ["Ge", 0.3787, 0.1317, 0.0448], ["Si", 0.1251, 0.8768, 0.0396], ["Ge", 0.3819, 0.6199, 0.043], ["Si", 0.6272, 0.3798, 0.0408], ["Ge", 0.8847, 0.1327, 0.0437], ["Si", 0.6105, 0.8783, 0.0427], ["Ge", 0.8736, 0.6186, 0.0415], ["Si", 0.0219, 0.2266, 0.9976], ["Ge", 0.2423, 0.0288, 0.9991], ["Si", 0.9675, 0.7787, 0.0038], ["Ge", 0.2693, 0.4783, 0.9974], ["Si", 0.4871, 0.2666, 0.0027], ["Ge", 0.7576, 0.9969, 0.0062], ["Si", 0.5232, 0.7225, 0.0025], ["Ge", 0.7045, 0.5121, 0.984], ["Si", 0.54, 0.322, 0.5367], ["O", 0.5853, 0.3603, 0.8636], ["O", 0.5137, 0.7189, 0.876], ["Si", 0.1887, 0.6916, 0.8339], ["Si", 0.7548, 0.8184, 0.7107], ["Si", 0.1822, 0.2331, 0.63], ["O", 0.7559, 0.52, 0.8768], ["Si", 0.7047, 0.9539, 0.9177], ["Si", 0.7339, 0.3815, 0.8655], ["O", 0.5083, 0.0507, 0.4694], ["O", 0.2771, 0.8361, 0.6508], ["Si", 0.8857, 0.3299, 0.784], ["O", 0.9395, 0.5639, 0.6572], ["O", 0.1948, 0.424, 0.8656], ["Si", 0.989, 0.8372, 0.6251], ["O", 0.447, 0.4266, 0.5237], ["Si", 0.6223, 0.1137, 0.4922], ["O", 0.9639, 0.9529, 0.6539], ["Hf", 0.4828, 0.3566, 0.923], ["O", 0.0062, 0.7565, 0.9564], ["O", 0.894, 0.8574, 0.7238], ["O", 0.1462, 0.0728, 0.4517], ["Si", 0.8264, 0.6431, 0.6389], ["Si", 0.3409, 0.7532, 0.6163], ["O", 0.2339, 0.3732, 0.6323], ["Si", 0.1504, 0.6271, 0.49], ["Hf", 0.5695, 0.97, 0.7491], ["O", 0.3267, 0.6543, 0.8213], ["O", 0.7614, 0.7084, 0.6776], ["O", 0.2204, 0.1498, 0.6681], ["O", 0.8344, 0.5447, 0.9536], ["Si", 0.0478, 0.617, 0.6848], ["O", 0.4788, 0.8019, 0.6111], ["O", 0.1857, 0.2214, 0.8271], ["O", 0.351, 0.2707, 0.8913], ["Si", 0.9063, 0.2436, 0.5979], ["O", 0.648, 0.0942, 0.5398], ["O", 0.0346, 0.2362, 0.6218], ["Si", 0.9618, 0.257, 0.5086], ["Si", 0.2757, 0.3097, 0.8513], ["O", 0.1817, 0.6499, 0.8818], ["O", 0.0306, 0.8834, 0.8901], ["O", 0.4514, 0.7156, 0.9589], ["O", 0.1261, 0.1327, 0.9849], ["O", 0.8796, 0.7532, 0.6112], ["O", 0.6741, 0.7717, 0.751], ["Si", 0.2864, 0.4951, 0.6536], ["O", 0.4223, 0.0027, 0.5714], ["O", 0.2371, 0.516, 0.503], ["Si", 0.9424, 0.7947, 0.9136], ["O", 0.3154, 0.3183, 0.4644], ["O", 0.9288, 0.3076, 0.5534], ["O", 0.0464, 0.3454, 0.4807], ["O", 0.6316, 0.6269, 0.4364], ["Si", 0.3338, 0.9928, 0.9063], ["O", 0.6458, 0.3804, 0.5643], ["O", 0.4574, 0.23, 0.5622], ["Si", 0.1193, 0.9396, 0.8571], ["O", 0.9686, 0.4379, 0.899], ["Hf", 0.6624, 0.6013, 0.7696], ["O", 0.7305, 0.0411, 0.4681], ["O", 0.0973, 0.6998, 0.5288], ["Si", 0.5191, 0.3047, 0.8206], ["O", 0.6807, 0.0234, 0.8747], ["O", 0.8359, 0.6044, 0.7838], ["O", 0.5441, 0.1657, 0.8261], ["O", 0.5906, 0.3523, 0.7809], ["O", 0.9858, 0.4332, 0.7767], ["O", 0.1338, 0.9447, 0.7147], ["Si", 0.1562, 0.817, 0.5507], ["O", 0.3865, 0.3669, 0.9814], ["O", 0.2132, 0.0242, 0.8814], ["O", 0.0156, 0.6297, 0.732], ["O", 0.7671, 0.8019, 0.4711], ["O", 0.7528, 0.5588, 0.6083], ["O", 0.8076, 0.3295, 0.6208], ["Si", 0.5047, 0.9479, 0.6094], ["O", 0.2798, 0.7751, 0.5713], ["O", 0.3286, 0.0359, 0.9532], ["O", 0.8385, 0.2392, 0.4822], ["O", 0.6748, 0.932, 0.6997], ["O", 0.8172, 0.9388, 0.5359], ["O", 0.0384, 0.5743, 0.4634], ["Si", 0.0494, 0.1712, 0.8315], ["O", 0.6033, 0.5334, 0.718], ["O", 0.7951, 0.315, 0.7452], ["O", 0.331, 0.607, 0.6248], ["O", 0.5801, 0.3054, 0.7041], ["Si", 0.6997, 0.4216, 0.6083], ["O", 0.5826, 0.8805, 0.9292], ["O", 0.0475, 0.0274, 0.8269], ["O", 0.23, 0.5043, 0.9447], ["O", 0.1606, 0.9261, 0.5181], ["Si", 0.5411, 0.437, 0.6869], ["O", 0.653, 0.6598, 0.9958], ["O", 0.5908, 0.433, 0.6406], ["O", 0.5903, 0.2584, 0.4937], ["O", 0.5396, 0.2241, 0.9582], ["Si", 0.4761, 0.7892, 0.9172], ["O", 0.7343, 0.0446, 0.9548], ["Si", 0.9339, 0.2981, 0.9083], ["Si", 0.1602, 0.0639, 0.5029], ["Si", 0.9787, 0.5791, 0.7768], ["Si", 0.0122, 0.896, 0.6979], ["O", 0.2877, 0.1199, 0.5165], ["Si", 0.8718, 0.5466, 0.9061], ["Si", 0.4467, 0.6201, 0.8478], ["O", 0.6428, 0.1295, 0.752], ["O", 0.9623, 0.2122, 0.7947], ["Si", 0.2435, 0.5265, 0.8968], ["O", 0.9474, 0.9491, 0.464], ["O", 0.4052, 0.9807, 0.7315], ["Si", 0.3535, 0.4435, 0.487], ["O", 0.0479, 0.7627, 0.6681], ["O", 0.3969, 0.4596, 0.684], ["O", 0.7962, 0.3556, 0.8223], ["O", 0.2439, 0.1679, 0.5906], ["O", 0.1732, 0.5511, 0.6795], ["Si", 0.816, 0.9312, 0.486], ["O", 0.0011, 0.2112, 0.8765], ["O", 0.0415, 0.1365, 0.5179], ["Si", 0.6544, 0.2698, 0.7444], ["O", 0.427, 0.5195, 0.4536], ["O", 0.3464, 0.8473, 0.9071], ["O", 0.8669, 0.882, 0.9998], ["O", 0.8718, 0.4262, 0.4325], ["O", 0.3933, 0.5267, 0.8851], ["O", 0.4481, 0.0361, 0.88], ["O", 0.788, 0.2914, 0.8997], ["O", 0.4517, 0.014, 0.6491], ["O", 0.0718, 0.8664, 0.5875], ["O", 0.8405, 0.1126, 0.5903], ["O", 0.6516, 0.9597, 0.6009], ["O", 0.2253, 0.7201, 0.4631], ["O", 0.181, 0.8353, 0.8303], ["O", 0.3814, 0.347, 0.8182], ["O", 0.5575, 0.9411, 0.8102], ["Hf", 0.2994, 0.9914, 0.6831], ["Si", 0.7425, 0.024, 0.5689], ["O", 0.6007, 0.47, 0.9446], ["Si", 0.3539, 0.1282, 0.5615], ["O", 0.08, 0.6322, 0.8076], ["O", 0.5467, 0.58, 0.8148], ["O", 0.9277, 0.6693, 0.8891], ["Si", 0.5575, 0.0348, 0.8475], ["O", 0.377, 0.8837, 0.4366], ["O", 0.8113, 0.856, 0.914], ["O", 0.9588, 0.2701, 0.9555]]}, "structure_after_r2scan": {"lattice_angstrom": [[11.106, 0.0, 0.0], [0.0, 11.106, 0.0], [0.0, 0.0, 32.73]], "sites_fractional": [["Si", 0.0261, 0.9941, 0.4262], ["Ge", 0.2623, 0.2484, 0.4175], ["Si", 0.0084, 0.4286, 0.4443], ["Ge", 0.2741, 0.7632, 0.4158], ["Si", 0.4769, 0.9687, 0.4251], ["Ge", 0.794, 0.2712, 0.4288], ["Si", 0.5284, 0.5297, 0.4189], ["Ge", 0.7463, 0.7222, 0.42], ["Si", 0.1166, 0.3775, 0.385], ["Ge", 0.39, 0.1138, 0.3801], ["Si", 0.1206, 0.867, 0.3791], ["Ge", 0.3923, 0.6273, 0.3751], ["Si", 0.6275, 0.3685, 0.3862], ["Ge", 0.8971, 0.1242, 0.3851], ["Si", 0.627, 0.8723, 0.3841], ["Ge", 0.904, 0.6071, 0.3828], ["Si", 0.0063, 0.2517, 0.3394], ["Ge", 0.2452, 1.0, 0.339], ["Si", 0.9967, 0.7465, 0.3378], ["Ge", 0.2473, 0.5005, 0.3403], ["Si", 0.5079, 0.2517, 0.3401], ["Ge", 0.7514, 0.0033, 0.3422], ["Si", 0.5109, 0.7591, 0.3365], ["Ge", 0.751, 0.5014, 0.3413], ["Si", 0.1223, 0.125, 0.2969], ["Ge", 0.3778, 0.375, 0.2969], ["Si", 0.1223, 0.625, 0.2969], ["Ge", 0.3778, 0.875, 0.2969], ["Si", 0.6223, 0.125, 0.2969], ["Ge", 0.8778, 0.375, 0.2969], ["Si", 0.6223, 0.625, 0.2969], ["Ge", 0.8778, 0.875, 0.2969], ["Si", 0.0027, 0.0, 0.2545], ["Ge", 0.2472, 0.25, 0.2545], ["Si", 0.0027, 0.5, 0.2545], ["Ge", 0.2472, 0.75, 0.2545], ["Si", 0.5027, 0.0, 0.2545], ["Ge", 0.7472, 0.25, 0.2545], ["Si", 0.5027, 0.5, 0.2545], ["Ge", 0.7472, 0.75, 0.2545], ["Si", 0.1223, 0.375, 0.2121], ["Ge", 0.3778, 0.125, 0.2121], ["Si", 0.1223, 0.875, 0.2121], ["Ge", 0.3778, 0.625, 0.2121], ["Si", 0.6223, 0.375, 0.2121], ["Ge", 0.8778, 0.125, 0.2121], ["Si", 0.6223, 0.875, 0.2121], ["Ge", 0.8778, 0.625, 0.2121], ["Si", 0.0027, 0.25, 0.1697], ["Ge", 0.2472, 0.0, 0.1697], ["Si", 0.0027, 0.75, 0.1697], ["Ge", 0.2472, 0.5, 0.1697], ["Si", 0.5027, 0.25, 0.1697], ["Ge", 0.7472, 0.0, 0.1697], ["Si", 0.5027, 0.75, 0.1697], ["Ge", 0.7472, 0.5, 0.1697], ["Si", 0.1223, 0.125, 0.1272], ["Ge", 0.3778, 0.375, 0.1272], ["Si", 0.1223, 0.625, 0.1272], ["Ge", 0.3778, 0.875, 0.1272], ["Si", 0.6223, 0.125, 0.1272], ["Ge", 0.8778, 0.375, 0.1272], ["Si", 0.6223, 0.625, 0.1272], ["Ge", 0.8778, 0.875, 0.1272], ["Si", 0.0052, 0.9985, 0.0843], ["Ge", 0.2433, 0.2527, 0.0851], ["Si", 0.001, 0.5026, 0.0836], ["Ge", 0.2469, 0.7486, 0.0836], ["Si", 0.5004, 0.9998, 0.0857], ["Ge", 0.7482, 0.2515, 0.0848], ["Si", 0.5047, 0.4959, 0.0858], ["Ge", 0.7467, 0.7461, 0.0838], ["Si", 0.1123, 0.3687, 0.04], ["Ge", 0.3728, 0.1219, 0.0453], ["Si", 0.1207, 0.869, 0.0395], ["Ge", 0.3756, 0.6137, 0.0437], ["Si", 0.6217, 0.3722, 0.042], ["Ge", 0.877, 0.126, 0.0434], ["Si", 0.6063, 0.8694, 0.0425], ["Ge", 0.8653, 0.6075, 0.0401], ["Si", 0.0162, 0.2192, 0.9988], ["Ge", 0.2344, 0.0209, 0.0002], ["Si", 0.9625, 0.768, 0.0051], ["Ge", 0.2656, 0.4679, 0.9995], ["Si", 0.4814, 0.2578, 0.0057], ["Ge", 0.7534, 0.9846, 0.0062], ["Si", 0.5189, 0.7104, 0.0026], ["Ge", 0.7051, 0.5025, 0.9876], ["Si", 0.5357, 0.3029, 0.536], ["O", 0.5763, 0.3405, 0.8639], ["O", 0.499, 0.7015, 0.8759], ["Si", 0.1746, 0.6648, 0.8338], ["Si", 0.7458, 0.7918, 0.7099], ["Si", 0.1781, 0.2086, 0.6285], ["O", 0.7451, 0.5007, 0.8767], ["Si", 0.6928, 0.9285, 0.9187], ["Si", 0.7243, 0.3621, 0.8653], ["O", 0.5061, 0.0393, 0.4678], ["O", 0.2724, 0.8083, 0.6505], ["Si", 0.8728, 0.3039, 0.7838], ["O", 0.9323, 0.5393, 0.6562], ["O", 0.1866, 0.3974, 0.8691], ["Si", 0.9801, 0.8141, 0.6241], ["O", 0.4443, 0.4099, 0.5245], ["Si", 0.6212, 0.098, 0.4909], ["O", 0.9516, 0.9272, 0.6536], ["Hf", 0.4801, 0.3422, 0.9258], ["O", 0.9957, 0.7343, 0.9578], ["O", 0.8851, 0.8296, 0.7234], ["O", 0.1433, 0.0564, 0.4511], ["Si", 0.8197, 0.6187, 0.6378], ["Si", 0.3365, 0.7299, 0.6149], ["O", 0.2303, 0.3486, 0.6312], ["Si", 0.1487, 0.6131, 0.4896], ["Hf", 0.5579, 0.9383, 0.7486], ["O", 0.3141, 0.6331, 0.8212], ["O", 0.7537, 0.6824, 0.6767], ["O", 0.2144, 0.125, 0.6668], ["O", 0.8291, 0.5236, 0.953], ["Si", 0.0415, 0.5923, 0.6833], ["O", 0.4741, 0.7797, 0.61], ["O", 0.1754, 0.1968, 0.8305], ["O", 0.3476, 0.2482, 0.8942], ["Si", 0.9027, 0.2218, 0.5965], ["O", 0.6446, 0.0763, 0.5387], ["O", 0.031, 0.2127, 0.6204], ["Si", 0.9578, 0.2403, 0.5072], ["Si", 0.268, 0.2833, 0.8548], ["O", 0.1692, 0.6244, 0.8817], ["O", 0.0155, 0.8651, 0.8924], ["O", 0.443, 0.6911, 0.9599], ["O", 0.1212, 0.1271, 0.9851], ["O", 0.8726, 0.7286, 0.61], ["O", 0.6632, 0.7446, 0.75], ["Si", 0.2814, 0.472, 0.6516], ["O", 0.4183, 0.9816, 0.5698], ["O", 0.2385, 0.5049, 0.503], ["Si", 0.9305, 0.7718, 0.9153], ["O", 0.3184, 0.3088, 0.4634], ["O", 0.9234, 0.2881, 0.5526], ["O", 0.0424, 0.3289, 0.4799], ["O", 0.6338, 0.6155, 0.4358], ["Si", 0.3212, 0.9689, 0.9072], ["O", 0.6417, 0.3557, 0.5647], ["O", 0.4531, 0.2099, 0.5613], ["Si", 0.1041, 0.9146, 0.8582], ["O", 0.9572, 0.4163, 0.897], ["Hf", 0.6533, 0.576, 0.77], ["O", 0.7277, 0.0227, 0.4673], ["O", 0.0924, 0.6834, 0.5285], ["Si", 0.509, 0.2784, 0.8226], ["O", 0.6695, 0.9918, 0.8747], ["O", 0.8277, 0.5809, 0.7819], ["O", 0.5389, 0.1408, 0.8288], ["O", 0.5771, 0.324, 0.7819], ["O", 0.9718, 0.4058, 0.7735], ["O", 0.1245, 0.92, 0.7132], ["Si", 0.1508, 0.8002, 0.5502], ["O", 0.382, 0.3568, 0.9838], ["O", 0.2018, 0.9971, 0.8814], ["O", 0.0117, 0.6028, 0.7308], ["O", 0.7701, 0.7843, 0.4703], ["O", 0.745, 0.5347, 0.6077], ["O", 0.8059, 0.307, 0.6208], ["Si", 0.4996, 0.9258, 0.6078], ["O", 0.2744, 0.7568, 0.5706], ["O", 0.3168, 0.0194, 0.9531], ["O", 0.8349, 0.2208, 0.4812], ["O", 0.6659, 0.9056, 0.6991], ["O", 0.8143, 0.9207, 0.5349], ["O", 0.0367, 0.5579, 0.4645], ["Si", 0.0385, 0.1477, 0.8341], ["O", 0.5968, 0.505, 0.7188], ["O", 0.7809, 0.2803, 0.7459], ["O", 0.3266, 0.5832, 0.6227], ["O", 0.5642, 0.2778, 0.7052], ["Si", 0.696, 0.3963, 0.6083], ["O", 0.5689, 0.8591, 0.9308], ["O", 0.0339, 0.0044, 0.8282], ["O", 0.226, 0.4916, 0.9464], ["O", 0.1553, 0.9114, 0.5189], ["Si", 0.5339, 0.4101, 0.687], ["O", 0.649, 0.6526, 0.9937], ["O", 0.5902, 0.4046, 0.6418], ["O", 0.5886, 0.2427, 0.4934], ["O", 0.5333, 0.2112, 0.9616], ["Si", 0.4633, 0.7668, 0.9184], ["O", 0.7243, 0.0246, 0.9541], ["Si", 0.9229, 0.2782, 0.9091], ["Si", 0.156, 0.0476, 0.5018], ["Si", 0.9697, 0.5514, 0.775], ["Si", 0.0026, 0.8701, 0.6971], ["O", 0.2848, 0.1022, 0.515], ["Si", 0.8625, 0.5264, 0.9056], ["Si", 0.4345, 0.6006, 0.8478], ["O", 0.623, 0.1003, 0.7525], ["O", 0.9507, 0.1904, 0.7977], ["Si", 0.2353, 0.5049, 0.8981], ["O", 0.9457, 0.9369, 0.4632], ["O", 0.3947, 0.9474, 0.7303], ["Si", 0.355, 0.433, 0.4868], ["O", 0.0393, 0.7383, 0.6672], ["O", 0.3913, 0.4387, 0.6825], ["O", 0.7845, 0.3401, 0.8215], ["O", 0.241, 0.144, 0.5895], ["O", 0.1675, 0.5287, 0.6769], ["Si", 0.8148, 0.9144, 0.4848], ["O", 0.9901, 0.1853, 0.8793], ["O", 0.0388, 0.121, 0.5175], ["Si", 0.6384, 0.2404, 0.7453], ["O", 0.4311, 0.5122, 0.4551], ["O", 0.3317, 0.8235, 0.9104], ["O", 0.8688, 0.8769, 0.999], ["O", 0.8659, 0.4147, 0.4346], ["O", 0.3839, 0.507, 0.8851], ["O", 0.4352, 0.0061, 0.8795], ["O", 0.7776, 0.2706, 0.8992], ["O", 0.444, 0.9894, 0.6478], ["O", 0.0666, 0.8455, 0.588], ["O", 0.8356, 0.0913, 0.5899], ["O", 0.6461, 0.9394, 0.5994], ["O", 0.2211, 0.7092, 0.4631], ["O", 0.159, 0.8079, 0.8307], ["O", 0.3707, 0.3186, 0.8203], ["O", 0.5442, 0.9154, 0.8097], ["Hf", 0.292, 0.9652, 0.6814], ["Si", 0.7379, 0.0043, 0.5675], ["O", 0.5977, 0.4531, 0.9474], ["Si", 0.3507, 0.1075, 0.5597], ["O", 0.0695, 0.6006, 0.8071], ["O", 0.5354, 0.5603, 0.8149], ["O", 0.9195, 0.6492, 0.889], ["Si", 0.5465, 0.0065, 0.8478], ["O", 0.3711, 0.876, 0.4367], ["O", 0.7971, 0.8279, 0.9165], ["O", 0.9478, 0.2577, 0.9568]]}, "definitions": "The barrier for holes is the channel's valence edge less the insulator's, and that for electrons is the insulator's conduction edge less the channel's. By our own rule, the glass's valence edge passes over one filled level for every 20 anions, which in oxides usually puts it 0.2 to 0.7 eV under the highest, and with nitrogen can put it further. Its conduction edge passes over up to as many empty levels that are spread over fewer than ten atoms.", "run_times": ["r²SCAN and HSE06 on the channel's crystal in our DFT code (8 atoms): 40 s on 16 vCPUs (AMD EPYC).", "melt, quench and vibrations of the glass with PET-MAD, 6 runs (114 atoms): 2,569 to 2,647 s each on 4 vCPUs (AMD EPYC).", "r²SCAN relaxation of the glass in our DFT code, 6 runs (114 atoms): 123 to 323 s each on 16 vCPUs (AMD EPYC, Intel Xeon).", "levels of the glass in our DFT code, once with HSE06 and twice with dielectric-dependent PBE0, 6 runs (114 atoms): 223 to 369 s each on 16 vCPUs (AMD EPYC, Intel Xeon).", "melt and quench of the insulator on the channel with PET-MAD, 10 runs (236 atoms): 541 to 1,343 s each on 16 vCPUs (AMD EPYC, Intel Xeon).", "r²SCAN relaxation of the stack in our DFT code, 10 runs (236 atoms): 123 to 351 s each on 16 vCPUs (AMD EPYC, Intel Xeon)."]}